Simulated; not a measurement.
{"formula": "KNaF2", "space_group": "R-3m", "property": "orbital make-up of the electronic states", "method": {"name": "r²SCAN, with Löwdin's projections of the states", "program": "our DFT code", "known_error": "In our tests on 61 crystals, our DFT code and VASP agreed within 0.05 eV on a centre and 1 point on a share nine times in ten, but another choice of orbitals often changes a share by 10 to 60% of itself, and typically moves a centre by 0.1 eV, or by 0.3 for an early metal's d and 0.7 for a metal's p."}, "notes": ["Our DFT code projects the states on free atoms' orbitals, made orthogonal by Löwdin's method, and our own script averages over energy, so counts and shares are approximate.", "A shell's centre is the mean energy of the middle 80% of its filled states, over all its element's atoms, and its marks are the means around their 10% and 90% points. Its count includes its share of the bonds, so a formally empty shell has one too.", "What a shell has below the lowest energy that is counted, as in the 2s bands of N, O and F, is left out, so its count can be short.", "Energies are from the valence-band top, and states are counted down to −12 eV, or −17 for K 3p. A shell may have gaps between its marks, so its centre is a mean and needn't be a level. Weight in a distant band can pull a mark far out, and the centre too.", "The shares of the highest filled and the lowest empty state are means over any states that are degenerate with them. Those within 0.3 eV can differ, since a flatter band nearby can outweigh that state.", "The remaining notes are on the crystal's structure and ground state.", "The gap of a halide in r²SCAN is typically 25 to 35% too narrow, by our tests."], "caution": "Some of these results are doubtful; see the notes after them.", "values": {"filled_shells": {"K 3p": {"electrons_per_atom": 6.0, "centre_eV": -9.79, "lower_mark_eV": -10.1, "upper_mark_eV": -9.6}, "F 2p": {"electrons_per_atom": 5.8, "centre_eV": -0.46, "lower_mark_eV": -1.0, "upper_mark_eV": -0.1}}, "shares_within_0.3_eV_of_the_valence_band_top_percent": {"F 2p": 98, "the rest": 2}, "shares_within_0.3_eV_of_the_conduction_band_bottom_percent": {"F 2p": 1, "the rest": 99}, "shares_of_the_highest_filled_state_percent": {"F 2p": 99, "the rest": 1}, "shares_of_the_lowest_empty_state_percent": {"the rest": 100}}, "structure": {"cell": {"a": 3.478, "c": 17.458}, "sites": [["K", "3a", 0, 0, 0], ["Na", "3b", 0, 0, 0.5], ["F", "6c", 0, 0, 0.2389]], "relaxed_in": "r²SCAN", "starting_structure": "a calculated one from the Alexandria database"}, "ground_state": {"method": "r²SCAN", "program": "our DFT code", "energy_above_hull_meV_per_atom": 38, "magnetic_order": "none"}, "notes_on_the_results": {"notes": ["The highest energy at which K 3p holds most of the states is −9.49 eV, and the next band begins 8.25 eV above that.", "The rest of the states lies in shells that aren't named, such as most elements' outer s, or in no orbital, as between the atoms. At the conduction-band bottom it is so large that the named shells are a poor description. Most metals' empty p shells aren't projected on, so their neighbours' counts and shares take in part of that weight."]}, "run_times": {"this_property": ["Our DFT code, r²SCAN single point with density of states (4 atoms, 9×9×9 k-mesh, 19×19×19 k-mesh for the density of states): 8 s on 4 vCPUs (AMD EPYC)."]}}